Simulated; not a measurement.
{"formula": "NiAu2Bi4", "space_group": "R-3m", "property": "one free layer's structure and bands, and the energy to peel it off the crystal", "method": {"name": "r²SCAN+rVV10", "program": "dft", "known_error": "In our tests its exfoliation energies lay within the wide scatter of measurements for three crystals and 35% under the one measurement for a fourth, and of gapless layers only graphene has been compared, whose work function it put 0.3 eV too low."}, "notes": ["The layer's values leave out spin–orbit coupling.", "The layer was relaxed with about 14 Å of vacuum between its images, keeping its symmetry, and wasn't tested for distortions or unstable vibrations. Its cell is converged to about 0.3% by its stress, with any steps made between relaxations in fixed cells.", "The space group and the ground state are the bulk crystal's, as are the sizes of the errors in the later notes, though their warnings about the method hold for the layer too."], "caution": "Some of these results are doubtful; see the notes after them.", "values": {"exfoliation_energy_meV_per_Å2": 58.2, "exfoliation_energy_meV_per_atom": 127, "exfoliation_energy_from_a_better_stacking_meV_per_Å2": 73.6, "layer_band_gap_eV": 0.0, "layer_states_at_fermi_level_per_eV_per_atom": 0.59, "layer_work_function_eV": 4.25, "layer_magnetic_order": "none", "layer_thickness_between_outermost_nuclei_Å": 8.44, "layer_strain_when_freed_percent": 1.0, "layer_spacing_in_the_crystal_Å": 11.36, "shortest_contact_between_layers_Å": 3.49}, "structure": {"free_layer": {"layer_group_in_its_standard_setting": "p-3m1", "cell": {"a": 4.239, "b": 4.239, "gamma": 120.0}, "columns": ["element", "x", "y", "height_Å"], "atoms": [["Ni", 0.0, 0.0, 0.0], ["Au", 0.0, 0.0, -2.801], ["Au", 0.0, 0.0, 2.801], ["Bi", 0.3333, 0.6667, -4.218], ["Bi", 0.6667, 0.3333, -1.25], ["Bi", 0.3333, 0.6667, 1.25], ["Bi", 0.6667, 0.3333, 4.218]], "relaxed_in": "r²SCAN+rVV10"}, "bulk_crystal": {"cell": {"a": 4.196, "c": 34.09}, "sites": [["Ni", "3a", 0, 0, 0], ["Au", "6c", 0, 0, 0.0836], ["Bi", "6c", 0, 0, 0.2036], ["Bi", "6c", 0, 0, 0.3692]], "relaxed_in": "r²SCAN+rVV10", "starting_structure": "a calculated one from the Alexandria database"}}, "ground_state": {"method": "r²SCAN+rVV10", "program": "dft", "energy_above_hull_meV_per_atom": 52, "magnetic_order": "none"}, "notes_on_the_results": {"notes": ["By an estimate from runs of rigid layers, the crystal would gain 15.4 meV/Å² by sliding its layers to another stacking.", "The shortest contact between the crystal's layers is Bi–Bi, which may be partly a chemical bond, unlike those in the van der Waals crystals of our tests."]}, "run_times": {"this_property": ["r²SCAN+rVV10 single point, 5 runs (7 atoms, 1,014 k-points): 9 to 34 s each on 16 vCPUs (AMD EPYC), summing to 91 s.", "r²SCAN+rVV10 single point, 4 runs (7 atoms, 169 k-points, cell with vacuum): from 10 s to 23 s (spin-polarised) on 4 vCPUs (AMD EPYC), summing to 68 s.", "r²SCAN+rVV10 relaxation in a fixed cell, 3 runs (7 atoms, 169 k-points, cell with vacuum): from 9 s (4 steps) to 10 s (5 steps) on 16 vCPUs (AMD EPYC), summing to 29 s.", "r²SCAN+rVV10 single point with band energies (7 atoms, 169 k-points, bands at 100 k-points, cell with vacuum): 13 s on 16 vCPUs (AMD EPYC).", "Together these used 40 vCPU-minutes."]}}